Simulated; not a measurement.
{"formula": "MgSc6Te8", "space_group": "Fm-3m", "property": "optical response and colour of a metal", "method": {"name": "r²SCAN+rVV10", "program": "dft", "known_error": "In our tests on 21 metals, its reflectance near 633 nm missed the measured one by 4 percentage points in the median, but by 19 to 28 in copper, TiN and AuAl₂, and in an earlier test by 38 in VN."}, "notes": ["The spectrum is that of independent particles, without local fields or spin–orbit coupling. The free electrons' damping isn't calculated, but taken as 0.1 eV. The transitions between bands are smeared by 0.1 eV, and their lifetimes, which would smooth peaks and dips, are left out.", "A reflectance is a flat surface's at normal incidence, and the colour is that of its mirror reflection in daylight. They and ε are means over polarisations. The film is free-standing and has that mean ε, and the sunlight is AM1.5G. The sphere is far smaller than the wavelength, and a value for a range is a mean over photon energy. The dip is the lowest clear local minimum from 390 to 750 nm, and its place is only rough.", "The lowest plasmon is taken as the first energy at which ε₁ rises through zero with an ε₂ under 2, or under 5 if that zero is sharp. The strongest peak of energy loss can lie far higher. Over 8 eV ε₁ often grazes zero, so the plasmon can be many eV wide, and another zero could have counted. Its energy hasn't been tested against measurement."], "values": {"unscreened_plasma_energy_of_free_electrons_eV": 3.56, "lowest_plasmon_eV": 16.47, "interband_onset_eV": null, "reflectance_percent": {"450 nm": 40, "550 nm": 30, "633 nm": 25, "650 nm": 24}, "permittivity_at_633_nm": {"ε1": 8.1, "ε2": 2.8}, "dip_in_reflectance": {"wavelength_nm": 400, "reflectance_percent": 30}, "interband_ε2": {"0.5 eV": 4.5, "0.75 eV": 6.7, "1 eV": 5.9, "1.25 eV": 3.3, "1.5 eV": 1.8, "2 eV": 2.9, "3 eV": 7.5, "5 eV": 7.4}, "colour_CIELAB": {"L*": 62, "a*": -3, "b*": -11, "C*": 11}, "sunlight_absorbed_by_an_opaque_piece_percent": 64, "daylight_through_a_10_nm_film_percent": 55, "absorption_of_a_small_sphere_in_water_um2_per_um3": {"400 to 700 nm": 9.9, "700 to 1350 nm": 15}, "mean_interband_ε2_from_800_to_2500_nm": 4.6}, "structure": {"cell": {"a": 11.692}, "sites": [["Mg", "4a", 0, 0, 0], ["Sc", "24d", 0, 0.25, 0.25], ["Te", "8c", 0.25, 0.25, 0.25], ["Te", "24e", 0.2521, 0, 0]], "relaxed_in": "r²SCAN+rVV10", "starting_structure": "a calculated one from the Alexandria database"}, "ground_state": {"method": "r²SCAN+rVV10", "program": "dft", "energy_above_hull_meV_per_atom": 65, "magnetic_order": "none"}, "notes_on_the_results": {"notes": ["The mean ε₁ first rises through zero at 1.35 eV, but with an ε₂ of 3.1 that is too damped to count as a plasmon. With such a loss a zero counts only if its width is under a fifth of its energy, and this one's width is 0.43 eV. The lowest zero that is sharp, or has little loss, is the plasmon at 16.47 eV.", "Up to 8 eV, the mean ε₂ of the transitions between bands has local peaks of 7.3 at 0.8 eV, 13 at 2.7 eV and 9.3 at 6.4 eV. It is already over 1 at 0.3 eV, the lowest energy that is looked at, so no onset is given. A clear window, in which it stays under 1 just above the plasmon, is looked for only where the plasmon lies under 5 eV.", "Between 0.5 and 5 eV, a small sphere of it in water absorbs with its most prominent peak at 1.21 eV, where its cross-section for each volume is 28 μm² per μm³ and ε is −2.2 + 4.3i. By 5 eV that cross-section has risen further, to 45. The sphere's plasmon needs ε₁ near −3.5 and a small ε₂."]}, "run_times": {"this_property": ["r²SCAN+rVV10 single point with independent-particle optics (15 atoms, 6×6×6 k-mesh, 245 bands, k·p interpolation between the k-points): 3.1 min on 4 vCPUs (Intel Xeon)."]}}